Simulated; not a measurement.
{"formula": "Ba2Eu3Cu2Mn2O12", "space_group": "I4/mmm", "property": "a calculation that gave no result", "of": {"calculation": "the spins' linear response", "settings": {"transition": "Néel", "functional": "r2SCAN+U"}}, "method": {"name": "the spins' linear response, for the crystal as relaxed in r²SCAN+U (U = 3 eV on Cu and 1.7 eV on Mn)", "program": "dft"}, "notes": ["The remaining notes are on the crystal's structure and ground state.", "r²SCAN can make the volume of a compound of divalent Eu 5% too small. It also binds trivalent Eu too weakly, by about 0.6 eV for each Eu atom beyond its usual error, in our test against measurement.", "r²SCAN+U can choose the wrong magnetic order, or give one to a crystal that really has none."], "caution": "The crystal's structure or ground state is in some doubt; see the notes after the results.", "structure": {"cell": {"a": 3.866, "c": 35.562}, "sites": [["Ba", "4e", 0, 0, 0.1036], ["Eu", "2a", 0, 0, 0], ["Eu", "4e", 0, 0, 0.2121], ["Cu", "4e", 0, 0, 0.4522], ["Mn", "4e", 0, 0, 0.3343], ["O", "4e", 0, 0, 0.2772], ["O", "4e", 0, 0, 0.3855], ["O", "8g", 0, 0.5, 0.0417], ["O", "8g", 0, 0.5, 0.17]], "relaxed_in": "r²SCAN+U (U = 3 eV on Cu and 1.7 eV on Mn)", "starting_structure": "a measured one from the Crystallography Open Database"}, "ground_state": {"method": "r²SCAN+U", "program": "dft", "energy_above_hull_meV_per_atom": 10, "magnetic_order": "antiferromagnetic"}, "notes_on_the_results": {"notes": ["The calculation in r²SCAN+U (U = 3 eV on Cu, 5.4 eV on Eu and 1.7 eV on Mn) gave no ordering temperature. The response couldn't be completed, as happens where a moment dies on the finer mesh or the state is unstable, so there are no values.", "The remaining notes are on the crystal's structure and ground state.", "Its Eu has a moment of about 6 μB, which marks it as trivalent, or nearly so. The real trivalent ion has no moment in its ground state, since its orbital moment, which is left out here, cancels its spin. r²SCAN+U also puts its one empty majority-spin 4f level at or just above the Fermi level, which closes any real gap or makes it far too narrow.", "In its magnetic order, a distortion strains the crystal by up to 0.3% and shifts atoms by up to 0.02 Å, which is averaged out in the structure that is given.", "r²SCAN puts europium's filled 4f states too high, which often closes a gap. In that functional the crystal's electrons nearly fill whole bands, so the real one may well be a semiconductor."]}, "run_times": {"this_calculation": ["r²SCAN+U single point (42 atoms, 49 k-points, spin-polarised, light settings): 24 s on 16 vCPUs (AMD EPYC).", "r²SCAN+U single point with exchange couplings, with its SCF unconverged (42 atoms, 225 k-points, spin-polarised): 22 min on 32 vCPUs (Intel Xeon).", "r²SCAN+U single point with exchange couplings, stopped by an error (42 atoms, 225 k-points, spin-polarised): 3.3 h on 32 vCPUs (Intel Xeon).", "Together these used 117 vCPU-hours."]}}